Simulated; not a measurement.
{"formula": "Ba2YCrO6", "space_group": "Fm-3m", "property": "Bader charges", "method": {"name": "r²SCAN+U (U = 1 eV on Cr), with Bader's analysis of the density", "program": "our DFT code", "known_error": "In our tests on over 100 crystals, our DFT code's and VASP's mean charges of an element differed by 0.01 e in the median, and by about 0.3 e at most, in perchlorates, where our DFT code's match a calculation with all the electrons."}, "notes": ["A Bader charge is not an oxidation state: in a salt it's usually smaller, and in an alloy it also counts how the atoms share the space.", "Our own script averages the atoms' charges, and gives any maximum of the density on a bond between two like atoms of a non-metal or metalloid to those atoms.", "The remaining notes are on the crystal's structure and ground state.", "r²SCAN+U can choose the wrong magnetic order, or give one to a crystal that really has none."], "structure": {"cell": {"a": 8.223}, "sites": [["Ba", "8c", 0.25, 0.25, 0.25], ["Y", "4a", 0, 0, 0], ["Cr", "4b", 0.5, 0.5, 0.5], ["O", "24e", 0.2713, 0, 0]], "relaxed_in": "r²SCAN+U (U = 1 eV on Cr)", "starting_structure": "a calculated one from the Alexandria database"}, "values": {"mean_charges_e": {"Ba": 1.58, "Y": 2.17, "Cr": 2.23, "O": -1.26}, "mean_basin_volumes_Å3": {"Ba": 21.8, "Y": 11.7, "Cr": 6.3, "O": 12.9}}, "ground_state": {"method": "r²SCAN+U", "program": "our DFT code", "energy_above_hull_meV_per_atom": 96, "magnetic_order": "ferromagnetic"}, "notes_on_the_results": {"notes": ["The remaining notes are on the crystal's structure and ground state.", "In our tests on oxides of tetravalent or pentavalent Cr, so narrow a gap in r²SCAN with a U was typically a quarter of HSE06's. So it may be several times too narrow, though the only one that we could set against measurement was too wide."]}, "run_times": {"this_property": ["Our DFT code, r²SCAN+U single point with Bader charges (10 atoms, 8×8×8 k-mesh, spin-polarised): 50 s on 4 vCPUs (AMD EPYC)."]}}